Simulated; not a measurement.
{"formula": "Ir3Si", "space_group": "I4/mcm", "property": "lattice thermal conductivity", "of": {"temperature_K": 300}, "method": {"name": "the phonons' Boltzmann equation with three-phonon, four-phonon and isotope scattering but none by electrons, and wave-like tunnelling between branches, on forces from r²SCAN", "program": "The DFT code, phono3py 4.13 and FourPhonon 1.3, with our own scripts for the force constants", "known_error": "In our test on six metals, against the lattice's part in published calculations that have the electrons' scattering, three came within 15% and three were about 2 to 4 times too high, and four carbides and nitrides that we checked for their high values were 4 to 9 times too high."}, "notes": ["The conductivity is a mean over directions, for the perfect lattice as it is at 0 K, whether or not that survives to this temperature.", "The force constants were fitted to the forces in 90 randomly displaced supercells, without the long-range forces of Born charges, which need a gap.", "In r²SCAN the crystal has no gap, or one of under 0.1 eV. Heat that electrons carry, which is most of a good metal's, is left out, and so is their scattering of phonons. In our test, InAs, InSb and black phosphorus, whose calculated gaps are under 0.1 eV, came within 13% of their measured conductivities. Cu, TiC and θ-TaN came within 15% of the lattice's part in published calculations that have that scattering, but W was 4 times as high. Al was about 2 to 3.5 times as high as published even without it. TiN, HfN, TaC and NbC, which were checked for their high values, were 4 to 9 times as high as published lattice parts.", "The strongest bonds set the cubic forces' share, which says little of a loosely held atom.", "The carriers' medians are weighted by the heat that each mode carries, and that of the free path needn't be the product of the other two. These medians follow whichever modes still carry the heat, so more scattering can raise them.", "Branches are counted from the lowest at each wavevector.", "The phonons' mesh has 1,134 wavevectors, and a listed mode's share of the heat is that of all its equivalent wavevectors together. The modes nearest Γ also stand for the longer waves that the mesh misses, so their shares, and those of the lowest frequencies, depend on the mesh. The four-phonon rates are sampled at random, so the lifetime and share of a mode that is scattered mostly that way can be far off.", "Tunnelling between branches is in the conductivity, and is left out of the shares of the heat and of the medians. Tunnelling isn't calculated again for any figure in grains, with one isotope or without four-phonon scattering.", "The grains' walls are taken to scatter every phonon.", "The heat capacity and the diffusivity too are the vibrations' alone.", "The supercells' electrons are smeared by 0.2 eV, which weakens any anomaly that comes from the Fermi surface.", "Wavevectors q are in the reciprocal axes of the conventional cell.", "The values leave out spin–orbit coupling."], "values": {"conductivity_W_per_m_K": 5.0, "conductivity_by_axis_W_per_m_K": {"a": 5.0, "b": 5.0, "c": 4.9}, "isotopically_pure_conductivity_W_per_m_K": 5.0, "conductivity_in_100_nm_grains_W_per_m_K": 4.1, "lattice_thermal_diffusivity_mm2_per_s": 1.8, "isochoric_heat_capacity_MJ_per_m3_K": 2.79, "heat_carriers": {"median_free_path_nm": 9.1, "median_speed_km_per_s": 1.9, "median_lifetime_ps": 5.4, "percent_of_heat_capacity_that_carries_half_the_heat": 4.3}, "frequency_below_which_heat_is_carried_cm-1": {"50%": 84, "90%": 173}, "percent_of_heat_by_frequency_cm-1": {"0 to 50": 24, "50 to 100": 39, "100 to 150": 19, "150 to 200": 12, "200 to 250": 1, "250 to 300": 4, "over 300": 2}, "percent_of_heat_by_branch": {"1": 12, "2": 23, "3": 15, "4": 6, "5": 15, "6": 2, "7 to 24": 28}, "modes_that_carry_the_most_heat": [{"branch": 2, "at": "q = (1/9, 0, 0)", "equivalent_wavevectors": 4, "frequency_cm-1": 21, "speed_km_per_s": 2.9, "lifetime_ps": 79, "percent_of_heat": 3.6}, {"branch": 3, "at": "q = (0, 0, 1/7)", "equivalent_wavevectors": 2, "frequency_cm-1": 33, "speed_km_per_s": 5.3, "lifetime_ps": 45, "percent_of_heat": 2.7}, {"branch": 3, "at": "q = (1/9, 0, 0)", "equivalent_wavevectors": 4, "frequency_cm-1": 36, "speed_km_per_s": 4.9, "lifetime_ps": 19, "percent_of_heat": 2.4}, {"branch": 2, "at": "q = (1/9, 0, 1/7)", "equivalent_wavevectors": 8, "frequency_cm-1": 25, "speed_km_per_s": 2.8, "lifetime_ps": 30, "percent_of_heat": 2.0}, {"branch": 3, "at": "q = (1/9, 1/9, 0)", "equivalent_wavevectors": 4, "frequency_cm-1": 51, "speed_km_per_s": 4.8, "lifetime_ps": 19, "percent_of_heat": 2.0}, {"branch": 1, "at": "q = (1/9, 0, 1/7)", "equivalent_wavevectors": 8, "frequency_cm-1": 25, "speed_km_per_s": 2.6, "lifetime_ps": 25, "percent_of_heat": 1.5}, {"branch": 5, "at": "q = (2/9, 1/9, 1/7)", "equivalent_wavevectors": 16, "frequency_cm-1": 84, "speed_km_per_s": 3.9, "lifetime_ps": 6.4, "percent_of_heat": 1.3}, {"branch": 5, "at": "q = (2/9, 1/9, 2/7)", "equivalent_wavevectors": 16, "frequency_cm-1": 97, "speed_km_per_s": 3.2, "lifetime_ps": 6.9, "percent_of_heat": 0.9}], "heat_capacity_weighted_anharmonic_linewidth_percent_of_frequency": 1.5, "cubic_forces_at_classical_thermal_displacements_percent_of_harmonic": 14, "four_phonon_percent_of_heat_carrying_phonons_scattering": 18, "tunnelling_percent_of_conductivity": 4}, "structure": {"cell": {"a": 5.244, "c": 7.978}, "sites": [["Ir", "4a", 0, 0, 0.25], ["Ir", "8h", 0.184, 0.684, 0], ["Si", "4b", 0, 0.5, 0.25]], "relaxed_in": "r²SCAN", "starting_structure": "a calculated one from the Materials Project"}, "ground_state": {"method": "r²SCAN", "program": "dft", "energy_above_hull_meV_per_atom": 29, "magnetic_order": "none"}, "notes_on_the_results": {"notes": ["The conductivity would be 26% higher without four-phonon scattering, and 1% lower in the relaxation-time approximation.", "Our own correction for the longest sound waves, which phono3py's mesh samples poorly, gives 7% of the conductivity.", "A separate calculation of its harmonic spectrum, by frozen waves, found no imaginary mode at its own wavevectors."]}, "run_times": {"this_property": ["Drawing of randomly displaced supercells: 1 s on 4 vCPUs (AMD EPYC).", "r²SCAN single point, 94 runs: from 11 s (24 atoms, 60 k-points) to 46 s (40 atoms, 84 k-points) on 16 vCPUs (AMD EPYC), summing to 39 min.", "phono3py and FourPhonon, phonon Boltzmann transport with three-phonon scattering and randomly sampled four-phonon processes, after a fit of force constants to given forces (8 atoms, 1,134 three-phonon q-points): 2.6 min on 16 vCPUs (AMD EPYC).", "Together these used 11 vCPU-hours."]}}